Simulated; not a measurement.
{"formula": "PdPt14Sb", "space_group": "Cmmm", "property": "orbital make-up of the electronic states", "method": {"name": "r²SCAN, with Löwdin's projections of the states", "program": "our DFT code", "known_error": "In our tests on 61 crystals, our DFT code and VASP agreed within 0.05 eV on a centre and 1 point on a share nine times in ten, but another choice of orbitals often changes a share by 10 to 60% of itself, and typically moves a centre by 0.1 eV, or by 0.3 for an early metal's d and 0.7 for a metal's p."}, "notes": ["Our DFT code projects the states on free atoms' orbitals, made orthogonal by Löwdin's method, and our own script averages over energy, so counts and shares are approximate.", "A shell's centre is the mean energy of the middle 80% of its filled states, over all its element's atoms, and its marks are the means around their 10% and 90% points. Its count includes its share of the bonds, so a formally empty shell has one too.", "Energies are from the Fermi level, and states are counted down to −12 eV, or −17 for Sb 5s and Sb 5p. A shell may have gaps between its marks, so its centre is a mean and needn't be a level. Weight in a distant band can pull a mark far out, and the centre too.", "Densities of states are of both spins, and are converged to about 5%, except beside narrow peaks and in dips. Those at the Fermi level are averaged over about 0.1 eV, so beside a steep edge they take in its tail.", "The rest of the states lies in shells that aren't named, such as most elements' outer s, or in no orbital, as between the atoms. Most metals' empty p shells aren't projected on, so their neighbours' counts and shares take in part of that weight.", "These states are calculated without spin–orbit coupling, which would split Pt 5d and Sb 5p."], "structure": {"cell": {"a": 5.456, "b": 9.599, "c": 9.623}, "sites": [["Pd", "2a", 0, 0, 0], ["Pt", "2c", 0.5, 0, 0.5], ["Pt", "2d", 0, 0, 0.5], ["Pt", "4e", 0.25, 0.25, 0], ["Pt", "4f", 0.25, 0.25, 0.5], ["Pt", "8n", 0, 0.2472, 0.2515], ["Pt", "8o", 0.2514, 0, 0.251], ["Sb", "2b", 0.5, 0, 0]], "relaxed_in": "r²SCAN", "starting_structure": "a calculated one from the Alexandria database"}, "values": {"filled_shells": {"Pd 4d": {"electrons_per_atom": 9.3, "centre_eV": -3.01, "lower_mark_eV": -5.5, "upper_mark_eV": -1.1}, "Pt 5d": {"electrons_per_atom": 8.9, "centre_eV": -3.31, "lower_mark_eV": -5.9, "upper_mark_eV": -0.9}, "Sb 5s": {"electrons_per_atom": 1.6, "centre_eV": -10.41, "lower_mark_eV": -12.1, "upper_mark_eV": -2.0}, "Sb 5p": {"electrons_per_atom": 3.1, "centre_eV": -5.56, "lower_mark_eV": -7.7, "upper_mark_eV": -1.7}}, "states_at_the_fermi_level_per_eV_per_atom": 1.05, "mean_states_per_eV_per_atom_in_ranges_from_the_fermi_level": {"−1.5 to 0 eV": 1.25, "−0.3 to 0 eV": 1.03, "0 to 0.3 eV": 0.97, "0 to 1.5 eV": 0.52}, "shares_at_the_fermi_level_percent": {"Pt 5d": 86, "Pd 4d": 5, "Sb 5p": 1, "Sb 5s": 1, "the rest": 7}, "states_at_the_fermi_level_per_eV_per_atom_of_its_element": {"Pd 4d": 0.89, "Pt 5d": 1.03, "Sb 5s": 0.1, "Sb 5p": 0.19}}, "ground_state": {"method": "r²SCAN", "program": "our DFT code", "energy_above_hull_meV_per_atom": 18, "magnetic_order": "none"}, "notes_on_the_results": {"notes": ["Within 1.5 eV of the Fermi level the density of states, per eV and atom and averaged over about 0.1 eV, is highest (2.73) at the lower end of that range. Within 1.5 eV of the Fermi level it is lowest (0.26) at the upper end of that range."]}, "run_times": {"this_property": ["Our DFT code, r²SCAN single point with density of states (16 atoms, 256 k-points, 1,372-point k-mesh for the density of states): 32 s on 16 vCPUs (AMD EPYC)."]}}